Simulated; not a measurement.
{"formula": "RbFeNbS3", "space_group": "P2_1/m", "property": "relaxed structure and formation energy", "method": {"name": "r²SCAN", "program": "dft", "known_error": "On compounds other than oxides and halides in our tests, it missed measured formation enthalpies by 0.06 eV per atom and volumes by 1.6% on average. Its competing phases and elements may have used any of our builds. Put on one zero, their energies agreed within 0.13 meV per atom in nine of ten, but about one magnetic run in fifty ended in another state."}, "notes": ["A learned potential took the relaxation's first steps, and DFT finished it. No distortion of lower symmetry was looked for, except any that an order of spins or orbitals brings, so the crystal may be unstable against one.", "The hull is built from a list of measured and predicted phases of these elements, in the same method. Most of those were relaxed by a learned potential and then loosely by DFT, which in a few left the potential's cell as it was.", "In our tests the cohesive energies of 22 transition metals missed by 0.4 eV per atom on average, and a compound carries its elements' errors in proportion.", "A label such as S1 counts that element's sites, in the structure's order.", "Our list of phases has no other structure of this formula, so none was compared.", "Its gap is called direct or indirect in the zone of the magnetic cell, which is twice as large as the crystal's primitive cell and folds its bands.", "r²SCAN's large moments can open a gap in a chalcogenide or pnictide of Fe, Co or Ni that is really a metal, as FeSe is, though a real gap may also be over twice as wide.", "r²SCAN can choose the wrong magnetic order, or give one to a crystal that really has none.", "r²SCAN puts the magnetic metals Cr, Fe and Co too low in energy beside many of their compounds, so this crystal's energy above the hull may be too high."], "caution": "Some of these results are doubtful; see the notes after them.", "values": {"formation_energy_eV_per_atom": -1.167, "energy_above_hull_meV_per_atom": 35, "cohesive_energy_eV_per_atom": 4.62, "band_gap_eV": 0.18, "gap_is_direct": false, "least_direct_gap_eV": 0.46, "density_g_per_cm3": 4.17, "volume_Å3_per_atom": 21.94, "magnetic_order": "antiferromagnetic", "kind_of_order_is_decided_in_this_method": false, "net_moment_μB_per_formula_unit": 0.0, "dimensions_of_bonding": 3, "is_polar": false, "nearest_neighbours_Å": {"Fe–S": 2.27, "Nb–S": 2.47, "Rb–S": 3.25}, "neighbours": {"Rb": "7 S at 3.25 to 3.43 Å", "Fe": "4 S (1 at 2.27, 2 at 2.37 and 1 at 2.39 Å), 2 Fe at 2.61 Å and 2 Nb at 2.75 Å [FeS₄ tetrahedron, angles 98 to 116°]", "Nb": "6 S at 2.47 to 2.60 Å and 2 Fe at 2.75 Å [NbS₆ octahedron, angles 79 to 104°]", "S1": "3 Nb (2 at 2.55 and 1 at 2.60 Å) and 2 Rb at 3.25 Å", "S2": "3 Fe (2 at 2.37 and 1 at 2.39 Å), 1 Nb at 2.47 Å and 2 Rb at 3.35 Å", "S3": "1 Fe at 2.27 Å, 2 Nb at 2.50 Å and 3 Rb (2 at 3.33 and 1 at 3.43 Å)"}, "shortest_distances_of_other_pairs_Å": {"Rb–Rb": 3.57, "Nb–Nb": 3.57}, "lowest_mixture_of_other_formulas": [{"formula": "RbNb2S4", "space_group": "Pbcm", "share_of_atoms": 0.53, "formation_energy_eV_per_atom": -1.451, "structure_is_by_analogy": true}, {"formula": "RbFe2S3", "space_group": "Cmcm", "share_of_atoms": 0.273, "formation_energy_eV_per_atom": -0.931, "structure_is_from": "the Materials Project"}, {"formula": "Rb3NbS4", "space_group": "Pnma", "share_of_atoms": 0.121, "formation_energy_eV_per_atom": -1.476, "structure_is_from": "the Materials Project"}, {"formula": "Fe", "share_of_atoms": 0.076}], "energy_above_that_mixture_meV_per_atom": 35}, "structure": {"cell": {"a": 8.671, "b": 3.571, "c": 9.575, "beta": 117.38}, "sites": [["Rb", "2e", 0.011, 0.25, 0.2543], ["Fe", "2e", 0.5215, 0.25, 0.6068], ["Nb", "2e", 0.474, 0.25, 0.1728], ["S", "2e", 0.3403, 0.25, 0.8673], ["S", "2e", 0.6785, 0.25, 0.4573], ["S", "2e", 0.7402, 0.25, 0.8568]], "relaxed_in": "r²SCAN", "before_relaxation": {"source": "a calculated one from the Open Quantum Materials Database", "space_group": "P2_1/m", "cell": {"a": 8.643, "b": 3.512, "c": 9.588, "beta": 116.45}, "sites": [["Rb", "2e", 0.0112, 0.25, 0.2596], ["Fe", "2e", 0.5213, 0.25, 0.6059], ["Nb", "2e", 0.4732, 0.25, 0.1741], ["S", "2e", 0.3388, 0.25, 0.8709], ["S", "2e", 0.6746, 0.25, 0.4559], ["S", "2e", 0.7419, 0.25, 0.8514]]}}, "notes_on_the_results": {"notes": ["Through its 4 S, Fe shares edges with 2 Fe and 2 Nb, and corners with 2 Fe (Fe–S–Fe 98°) and 1 Nb. Through its 6 S, Nb shares edges with 2 Fe and 4 Nb, and a corner with 1 Fe. That count leaves out Rb.", "The formation energy is relative to bcc Rb, ferromagnetic bcc Fe, bcc Nb and orthorhombic S₈.", "The magnetic order is undecided, since the lowest states are too close to rank with confidence."]}, "run_times": {"relaxation_and_ground_state": ["The learned potential PET-OMat, first guess at the structure, which DFT may not use (12 atoms): 12 s on 4 vCPUs (AMD EPYC).", "r²SCAN single point (12 atoms, 40 k-points, spin-polarised): 16 s on 4 vCPUs (AMD EPYC).", "r²SCAN single point (12 atoms, 120 k-points, spin-polarised, light settings): 31 s on 16 vCPUs (Intel Xeon).", "r²SCAN relaxation, 2 runs (12 atoms, 168 k-points): 21 s (7 steps) and 23 s (spin-polarised, 6 steps) on 16 vCPUs (Intel Xeon).", "r²SCAN single point, 17 runs: from 11 s (12 atoms, 120 k-points, spin-polarised, light settings) to 71 s (48 atoms, 32 k-points, spin-polarised, light settings) on 16 vCPUs (Intel Xeon), summing to 7.2 min.", "r²SCAN single point (12 atoms, 120 k-points, light settings): 20 s on 4 vCPUs (Intel Xeon).", "r²SCAN single point with band energies, 3 runs (24 atoms, 192 k-points, spin-polarised): from 2.1 min (bands at 67 k-points) to 4.1 min (bands at 44 k-points) on 16 vCPUs (Intel Xeon), summing to 9.0 min.", "Together these used 4.7 vCPU-hours."]}}